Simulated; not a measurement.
{"formula": "Ag2NiTi2Se6", "space_group": "P-31m", "property": "effective masses", "method": {"name": "r²SCAN without spin–orbit coupling or phonons, as the bare bands' conductivity masses, averaged over each edge's carriers at 300 K", "program": "The DFT code and BoltzTraP2 26.3.1", "known_error": "We have no test on magnets, whose masses depend strongly on the functional."}, "notes": ["A carrier's mass is the harmonic mean over directions.", "The distance to the next band is the least at one k-point, among the states within 0.1 eV of the edge.", "Spin–orbit coupling splits a degenerate valence top, and can make the holes' density-of-states mass lighter.", "The moments are held in their order, which a real crystal may have lost at 300 K. Another order, even of nearly the same energy, can halve or double a heavy mass.", "The remaining notes are on the crystal's structure and ground state.", "r²SCAN's large moments can open a gap in a chalcogenide or pnictide of Fe, Co or Ni that is really a metal, as FeSe is, though a real gap may also be over twice as wide.", "r²SCAN can choose the wrong magnetic order, or give one to a crystal that really has none."], "caution": "Some of these results are doubtful; see the notes after them.", "structure": {"cell": {"a": 6.362, "c": 6.576}, "sites": [["Ag", "2c", "1/3", "2/3", 0], ["Ni", "1b", 0, 0, 0.5], ["Ti", "2d", "1/3", "2/3", 0.5], ["Se", "6k", 0.3259, 0, 0.2807]], "relaxed_in": "r²SCAN", "starting_structure": "a calculated one from the Alexandria database"}, "values": {"electron_mass_mₑ": 1.6, "electron_masses_by_direction_mₑ": {"in the ab plane": 1.2, "along c": 4.8}, "electron_density_of_states_mass_mₑ": 3.6, "effective_density_of_conduction_states_at_300_K_per_cm3": 1.7e+20, "distance_to_the_next_conduction_band_of_its_spin_eV": 0.02, "hole_mass_mₑ": 0.43, "hole_masses_by_direction_mₑ": {"in the ab plane": 0.32, "along c": 1.4}, "hole_density_of_states_mass_mₑ": 0.81, "effective_density_of_valence_states_at_300_K_per_cm3": 1.8e+19, "distance_to_the_next_valence_band_of_its_spin_eV": 0.0}, "ground_state": {"method": "r²SCAN", "program": "dft", "energy_above_hull_meV_per_atom": 52, "magnetic_order": "antiferromagnetic"}, "notes_on_the_results": {"notes": ["Two bands of one spin meet at the valence top, to within 5 meV.", "The gap of these bands, 0.29 eV, is well under HSE06's, 0.71, but HSE06 can overstate the gaps of such compounds, so either may be the nearer.", "The real crystal may be a metal, without these band edges.", "The magnetic cell is twice as large as the crystal's primitive cell. That folds the bands, so the next band can be the same one, brought from another wavevector."]}, "run_times": {"this_property": ["r²SCAN single point with band energies, 7 runs (22 atoms, 96 k-points, spin-polarised): from 33 s (bands at 1 k-point) to 4.7 min (bands at 320 k-points) on 16 vCPUs, summing to 16 min.", "BoltzTraP2, band interpolation and Boltzmann transport (22 atoms, 26 bands, 539 irreducible k-points): 22 s on 4 vCPUs (Intel Xeon).", "Together these used 4.4 vCPU-hours."]}}